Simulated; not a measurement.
{"property": "adsorption energy", "adsorbate": "BuPO3H2", "adsorbate_name": "butylphosphonic acid", "adsorbate_formula": "C4H11O3P", "surface": "bare α-MoO₃(010)", "series": ["Adsorption of butyl compounds, BuX, on bare α-MoO₃(010), changing the head group X", "Adsorption of BuPO3H2 on bare oxides, changing the oxide"], "definition": "The energy of the slab with one adsorbate, less those of the relaxed clean slab and the free adsorbate, so that a negative one means binding. It has no zero-point, thermal or spin–orbit term.", "method": "Plane-wave PAW DFT, with a dipole correction and Gaussian smearing of 0.01 eV, extrapolated to none. r²SCAN+rVV10 relaxed the slabs at a cutoff of 570 eV with a shifted 2×2 mesh. rev-vdW-DF2, RPBE-D3, HSE06-D3 and ωB97M-V are self-consistent single points on those structures, at 510 eV (570 for ωB97M-V). D3 is the dftd3 library's, with zero damping for RPBE and Becke–Johnson damping for HSE06. The free adsorbate is in a box, at Γ, relaxed from a conformer that the learned potential OrbMol chose. The DFT code's cutoffs are the middle of a smooth edge, and its single points have its search for lower electronic states. The slab's runs have no spin, and that with the adsorbate was tested for a magnetic state.", "slab": "The slab was cut from the bulk crystal, with one double layer of octahedra, of which the lower Mo and two in three of their O are held. Its cell has 54 O and 18 Mo, and one adsorbate on one side, which is 0.77 per nm².", "search": "The learned potential PET-MAD with D3 and another learned potential proposed poses from 240 starts and 48 further moves. DFT took a few steps in 10 trials, and went on to relax 4. The search was for the whole molecule, and didn't look for its reactions, whose products may lie much lower. Starts were put in contact, so a barrier may lie between the gas and a structure here.", "known_errors": "Against 25 measured energies of small molecules on bare MgO, TiO₂ and ZnO, r²SCAN+rVV10 passed our check. It missed them by 0.12 eV on average (20% of their mean), always binding too strongly, and changes between like cases by 0.08 eV (23%). The other methods' errors in the energies were 9% in rev-vdW-DF2, 17% in RPBE-D3, 24% in HSE06-D3 and 19% in ωB97M-V. None of those adsorbates had P, so this case counts as unchecked. In 76 adsorptions of molecules on silicon and, less often, its oxide and nitride, mostly weak ones, the mean differences from our values corrected to CCSD(T) were 8% (0.05 eV) for r²SCAN+rVV10, 10% for rev-vdW-DF2, 12% for ωB97M-V, 15% for RPBE-D3 and 17% for HSE06-D3. In 70 random cases, two searches that were at least as thorough as this one differed by over 0.05 eV in five (by up to 1.2 eV, or about 50%), and in a sixth only one of them found a minimum with the molecule whole. So a lower structure is missed in a few per cent or more. In 25 cases, 1.3 to 2 times the area moved the energy by 0.02 eV on average (1%), and 0.19 at most. In 27 cases on nine crystalline faces, a slab half as thick again moved it by 0.01 eV on average (1%) and 0.08 at most, but on rutile TiO₂(110) the thickness moved it by up to 0.3 eV (12%).", "notes": ["The face's indices are those of the setting Pbnm. The slab is one sheet, which is too thin for a step that removes Mo."], "adsorption_energy_eV": {"r²SCAN+rVV10": -1.02, "rev-vdW-DF2": -0.78, "RPBE-D3": -0.48, "HSE06-D3": -0.84, "ωB97M-V": -0.85}, "agreement": "The 5 functionals agree on the sign. They span 0.54 eV, or 53% of r²SCAN+rVV10's value.", "log10_of_the_desorption_rate_per_s": {"about": "Only an estimate, which takes the binding energy for the barrier. Its prefactor of 1e16 per second is assumed, and could be off by two or three powers of ten. Each 0.1 eV of error in the energy is about another, and r²SCAN+rVV10 mostly binds too strongly, so the true rate is probably higher, and may lie outside the range. A reaction may come first.", "150 °C": {"r²SCAN+rVV10": 4, "range_over_the_functionals": [4, 10]}, "300 °C": {"r²SCAN+rVV10": 7, "range_over_the_functionals": [7, 12]}}, "in_r²SCAN+rVV10": {"geometry": {"about": "A bond here is a distance within 0.4 Å of the sum of two covalent radii, or 0.3 Å with H.", "binding": "1 of its O is bonded to 1 Mo of the surface. It donates 2 hydrogen bonds.", "bonds_to_the_surface": {"adsorbate O (which had bonds to 1 P) to surface Mo (which had bonds to 6 O)": {"ang": [2.22], "bond_index_ICOBI": [0.34]}}, "hydrogen_bonds_ang": [{"adsorbate O–H···O": 1.72}, {"adsorbate O–H···O": 1.9}], "height_of_its_lowest_O_over_the_outermost_O_ang": -0.08, "its_most_changed_bonds_free_and_adsorbed_ang": {"P–O": [[1.468, 1.522], [1.601, 1.566], [1.604, 1.57]], "O–H": [[0.964, 0.981], [0.963, 0.976]]}, "largest_move_in_the_slab_but_for_H_ang": {"O": 0.65}, "shortest_distance_to_its_periodic_images_ang": 5.71}, "parts_of_the_energy_eV": {"straining_the_slab": 1.21, "straining_the_adsorbate": 0.3, "between_its_periodic_images_without_the_slab": 0.01, "joining_the_two_in_those_shapes": -2.54}, "rVV10's_term_within_the_whole_eV": -0.52, "bader_charges_e": {"net_on_the_adsorbate's_atoms": 0.15, "at_its_closest_bonds_before_and_after": {"adsorbate O (which had bonds to 1 P)": [-1.54, -1.48], "surface Mo (which had bonds to 6 O)": [2.8, 2.8]}}, "dipole_of_the_free_adsorbate_debye": 1.45, "shift_of_the_vacuum_level_on_adsorption_eV": -0.84, "other_relaxed_structures": [{"binding": "No atom of it is within bonding distance of the surface. It donates 2 hydrogen bonds.", "energy_from_the_same_zero_eV": -0.98}], "structure": {"about": "In Å, from the slab's nearest atom, with z along the outward normal.", "cell_ang": [[11.036, 0.0, 0.0], [0.0, 11.71, 0.0], [0.0, 0.0, 30.0]], "adsorbate": ["C 2.14 -6.66 4.10", "C 1.70 -6.71 2.64", "C 2.05 -5.45 1.85", "C 1.28 -4.23 2.37", "P 1.48 -2.73 1.43", "O 1.56 -2.85 -0.08", "O 0.27 -1.86 1.90", "O 2.82 -2.09 1.93", "H 3.21 -6.46 4.18", "H 1.61 -5.89 4.66", "H 1.94 -7.61 4.60", "H 0.62 -6.89 2.57", "H 2.18 -7.56 2.15", "H 3.12 -5.27 1.89", "H 1.80 -5.61 0.80", "H 0.21 -4.43 2.38", "H 1.58 -3.98 3.39", "H 0.08 -1.09 1.32", "H 3.22 -1.44 1.32"], "nearest_atoms_of_the_slab": ["O 0.00 0.00 0.00", "O 3.66 -0.11 0.03", "Mo 0.09 -3.73 -1.50", "O 1.91 -4.13 -2.18", "O 4.05 -3.98 -0.03", "O -0.59 -4.13 -0.02", "O -0.12 -2.03 -1.86", "O 3.70 -7.84 0.01", "O 0.04 -7.83 -0.01", "Mo 3.76 -3.76 -1.66", "O 3.74 -2.03 -1.88", "O 0.04 -5.90 -1.87", "Mo 0.01 0.14 -1.68", "O 3.74 -5.95 -1.88", "Mo 3.69 0.10 -1.64", "O 1.85 -0.20 -2.18", "Mo 0.03 -7.63 -1.67", "Mo 3.71 -7.67 -1.65", "O 1.87 -7.96 -2.19"]}}, "orbital_levels_from_the_vacuum_eV": {"about": "A thin slab's edges differ from a thick crystal's, and may be those of either face. An empty level within 1.2 eV of the vacuum is left out.", "r²SCAN+rVV10": {"clean_slab_over_the_whole_zone": {"highest_filled": -8.9, "lowest_empty": -6.58}, "free_adsorbate": {"highest_filled": -7.17}, "clean_slab_on_the_mesh": {"highest_filled": -9.01, "lowest_empty": -6.4}, "with_the_adsorbate_on_the_mesh": {"highest_filled": -8.1, "lowest_empty": -5.57, "shares_of_those_on_the_adsorbate": [0.31, 0.0]}}, "HSE06": {"clean_slab_over_the_whole_zone": {"highest_filled": -9.62, "lowest_empty": -6.35}, "free_adsorbate": {"highest_filled": -8.02}, "clean_slab_on_the_mesh": {"highest_filled": -9.74, "lowest_empty": -6.15}, "with_the_adsorbate_on_the_mesh": {"highest_filled": -8.86, "lowest_empty": -5.33, "shares_of_those_on_the_adsorbate": [0.19, 0.0]}}}, "runs_below": "They are those on the slab with its adsorbate, and any that ran out of memory. The references' had like inputs, and are left out with their warnings. The first steps were stopped after six on purpose, which the DFT code can call a failure.", "run_times": ["relaxations with a learned potential, and not DFT (91 atoms): 67 s on one shared H100.", "search for poses with the learned potential PET-MAD-S 1.6.0 and D3 (91 atoms): 1,477 s on 16 vCPUs (AMD EPYC).", "r²SCAN+rVV10 first steps from several poses in the DFT code, 3 runs (91 atoms): 310 to 1,354 s each on 8 vCPUs (AMD EPYC, Intel Xeon).", "r²SCAN+rVV10 relaxation, 4 runs (91 atoms): 179 to 1,338 s each on 8 vCPUs (AMD EPYC, Intel Xeon).", "r²SCAN+rVV10 single point, 2 runs (91 atoms): 193 to 384 s each on 16 vCPUs (AMD EPYC).", "rev-vdW-DF2 and RPBE single points (91 atoms): 156 s on 8 vCPUs (Intel Xeon).", "run in the DFT code that needed more memory, 4 runs: 1,058 to 2,767 s each on 8 vCPUs (AMD EPYC, Intel Xeon).", "HSE06 single point (91 atoms): 487 s on 16 vCPUs (AMD EPYC).", "ωB97M-V single point (91 atoms): 1,623 s on 16 vCPUs (AMD EPYC)."]}